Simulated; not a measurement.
{"title": "Selective deposition: binding and first reactions of Ru(C₆H₆)(chd) [(benzene)(1,3-cyclohexadiene)ruthenium] on amorphous Ta₂O₅ with 4.7 OH per nm²", "notation": "A star marks what is bound to the surface. ·H marks a molecule or ligand that has taken up a hydrogen. C₆H₆ is benzene and chd is 1,3-cyclohexadiene.", "series": [{"series": "Selective deposition: Ru(C₆H₆)(chd) [(benzene)(1,3-cyclohexadiene)ruthenium] on each surface", "what_changes": "the surface"}, {"series": "Selective deposition: each precursor on amorphous Ta₂O₅ with 4.7 OH per nm²", "what_changes": "the precursor"}], "method": {"slab": "The slab was cut from a glass that the learned potential PET-MAD-S 1.6 quenched from the melt, and that r²SCAN+rVV10 relaxed to zero stress. Its lower part is held, and carries three split water molecules. That potential placed the water, and annealed the slab, and r²SCAN+rVV10 then chose among several forms. For this record DFT relaxed all but the 49 held atoms of the slab's 102 (Ta₂₄H₁₂O₆₆), in a periodic cell of 11.13 by 11.42 Å at 92° (1.27 nm²) that is 35 Å high.", "dft": "Plane-wave PAW DFT, with a cutoff of 540 eV (around which the plane waves fade out), the Γ point alone, Gaussian smearing of 0.01 eV and a dipole correction. Each gas is one molecule in a box, at the same cutoff. Structures were converged on r²SCAN+rVV10's own forces, to 0.03 eV/Å unless a doubt says otherwise, by our optimiser, in which a learned potential only chooses the next point. Each energy is then a single point with a search for lower electronic states, magnetic ones included. The values in HSE06-D3(BJ), optB88-vdW, rev-vdW-DF2 and ωB97M-V are such single points on r²SCAN+rVV10's structures, and not those methods' own minima or saddles.", "search_for_poses": "Poses of the whole molecule were proposed by the learned potential PET-MAD-S 1.6.0 and another learned potential, from 240 starts and by brief heating. DFT relaxed 7 of the lowest. The bound state is the lowest that stayed whole, of those and of the reactions' own starts, and a lower one may exist.", "search_for_reactions": "The sorts of reaction were chosen by rule, from the molecule's groups and the face's sites. Each was searched with the potential PET-MAD (PET-MAD-S 1.6, learned from r²SCAN without spin), with D3(BJ) added, from many docked starts at a few sites of each kind and from the lowest poses, by climbing from half-made bonds and by driving them. A second search with a learned potential proposed further paths. DFT followed the likeliest paths of the likeliest sorts, going by their tops and by how firmly their products are held. A product is its own path's, and a lower one may lie at another site. A saddle has a negative curvature in DFT, and was followed down on both sides. No barrier was searched for between the gas, the bound state and a path's own start. A lower path, or another reaction altogether, may exist.", "warnings": "The optimiser's points go through the program's interface for dynamics, which can warn of a trajectory's energy whenever the search jumps to an unrelated structure. A real change of electronic state at a given structure shows against its single point, and is then listed as a doubt.", "states": "All of these are r²SCAN+rVV10's, unless a key names another method. An atom's number is its place in the cell, and a bonded neighbour is any atom within about 1.3 times the sum of the covalent radii, which at a saddle can be a mere contact. Energies count from the surface before the step, with any arriving gas far away. An imaginary wavenumber is from DFT's curvature along a direction that the optimiser's model gave, so its size is a lower limit. A slab's gap and edges are those of the whole thin slab at its k-points, surface states and underside included, so they aren't the material's own. Where a molecule has no bound empty level, its LUMO is a state of its box. The dipole is the whole cell's, and is positive where its positive end is on top. Lists of vibrations hold the other atoms still, and so can give a smaller imaginary one. Positions are those of the molecule and the atoms that hold it, with the vacuum along +z."}, "known_errors": ["This method's transition states missed our check against measurements: r²SCAN+rVV10 put 18 of 19, mostly of small molecules on silicon and metals, lower against the gas than experiments do, and was off by 0.38 eV on average (76% of their mean size, or 3.7 decades in a rate at 250 °C), and rev-vdW-DF2 by 0.30 eV (59%). A second check judged r²SCAN+rVV10's mean errors by pass marks that we fixed beforehand. Its measurements are mostly of small molecules, and its desorptions mostly of weakly bound ones, near 200 K. The 55 free-energy barriers to desorption from metals were 22% off, mostly too high, which passes, but is no better than guessing one value for all (rev-vdW-DF2 was 30% off, mostly too low, and misses). Without Au and Ag r²SCAN+rVV10's error is 32%, which would miss. The 31 on bare oxides and graphite were 18% off, which passes (rev-vdW-DF2 was 29% off, and misses). The 20 prefactors of desorption were 1.5 decades off, mostly too high, which only just passes, but is no better than guessing one value for all. The 16 free-energy barriers to a first reaction on metals were 26% off, mostly too low, which misses (rev-vdW-DF2 was 26% off, mostly too low, and misses). The 14 free-energy barriers to a layer's decomposition on metals were 51% off, mostly too high, which misses, and is no better than guessing one value for all (rev-vdW-DF2 was 50% off, and misses). The worst was four times too high, in a perfect layer that left its fragments no free site, and 3 more layers gave no value. The 10 chances that a precursor reacts at a collision were 4.2 decades off, too high in 8, which misses, and is no better than guessing one value for all (rev-vdW-DF2 was 4.0 decades off, too high in 8, and misses). About half of those references are our estimates from the dose that saturates a face, whereas the calculation is for its best site. The 12 chances that H₂ or CH₄ reacts at a collision with a metal were 1.6 decades off, too high in 12, which passes (rev-vdW-DF2 was 1.0 decades off, too high in 10, and passes). The 43 full layers' densities were 27% off, which misses. On metals the outcome was right for 42 of 43 molecules that react on heating, and 18 of 27 that leave whole, which misses. Another 5 of its slowest cases hadn't ended. No rate was checked for a precursor of Mo, Ru or Hf, on a native oxide, or for any precursor on a layer.", "In r²SCAN+rVV10, 39 bound states moved by 0.02 eV on average (1% of the binding), and by 0.2 eV at most. The tops of 34 fastest reactions moved by 0.11 eV (11% of the barrier): four were lower by 0.1 to 0.5 eV, and three were higher, the worst by 0.8 and 1.2 eV. Once a slower reaction's top fell by 0.5 eV, which made it the fastest. Both searches share their potentials and their rules for sites, so they can miss the same path.", "Outside the rates, energies are electronic ones, extrapolated to no smearing, with no zero-point, thermal or entropy terms and no spin–orbit coupling. They hold for this slab and coverage, and the slab's size wasn't varied for this case.", "The face is one ideal slab, without steps, defects or impurities other than any that its description names, and it carries one such molecule in each cell.", "These are calculated steps on ideal slabs, and no forecast of whether or where a film grows, even where the methods agree. A rule that we built on such steps called 22 of 50 published cases of selective deposition rightly (44%), where always saying “no selectivity” gets 25.", "The Ta₂O₅ slab isn't in its lowest form. The values here count from the slab as it was prepared, unless they say otherwise."], "doubts": ["This is one patch of 1.3 nm² of one glass, whose sites differ from each other and from other patches'."], "binding": {"value": {"quantity": "adsorption energy, which is negative where it binds. With its sign turned it's the barrier to desorption, if none lies in the way of adsorption", "eV": {"r²SCAN+rVV10": -1.24, "HSE06-D3(BJ)": -1.49, "optB88-vdW": -1.39, "rev-vdW-DF2": -1.07, "ωB97M-V": -1.37}, "agreement": "The slab's 5 methods with dispersion agree on the sign, and span 0.42 eV, or 34% of r²SCAN+rVV10's value."}, "relaxed_poses_above_the_lowest_in_r²SCAN+rVV10_eV": "0.00, 0.00, 0.02, 0.06, 0.19, 0.24, 1.36. These are the relaxations' own energies, before any search for a lower magnetic state.", "shortest_distances_Å": {"its Ru to the face's H": 2.64}, "its_most_stretched_bond": "Ru–C, by 3%", "states": {"the surface alone": {"bonded_neighbours_Å": {"H96": "O79 0.96"}, "bader_charges_e": {"H96": 0.6}, "gap_eV": {"r²SCAN+rVV10": 3.77, "HSE06-D3(BJ)": 4.87}, "band_edges_from_the_vacuum_eV": {"r²SCAN+rVV10": {"highest_filled": -6.63, "lowest_empty": -2.87}, "HSE06-D3(BJ)": {"highest_filled": -7.41, "lowest_empty": -2.54}}, "dipole_e_Å": 0.37}, "the free molecule": {"bonded_neighbours_Å": {"Ru103": "10 C at 2.13 to 2.24", "C118": "H126 1.09, C119 1.43, C117 1.52, Ru103 2.16"}, "bader_charges_e": {"Ru103": 0.68, "C118": -0.11}, "homo_lumo_gap_eV": {"r²SCAN+rVV10": 3.65, "HSE06-D3(BJ)": 4.42}}, "the bound molecule": {"bonded_neighbours_Å": {"H96": "O79 0.99", "Ru103": "10 C at 2.12 to 2.28", "C118": "H126 1.09, C119 1.44, C117 1.52, Ru103 2.20"}, "bader_charges_e": {"H96": 0.61, "Ru103": 0.66, "C118": -0.16, "sum over the atoms from the gas": 0.08}, "gap_eV": {"r²SCAN+rVV10": 1.85, "HSE06-D3(BJ)": 2.6}, "dipole_e_Å": 0.4}}, "vibrations": {"method": "r²SCAN+rVV10, harmonic, with imaginary wavenumbers written as negative", "moving_atoms": "C12H14Ru", "zero_point_energy_less_the_reactants_eV": 0.05, "wavenumbers_per_cm": [3203, 3195, 3188, 3181, 3171, 3164, 3159, 3144, 3109, 3107, 3042, 3025, 2968, 2891, 1528, 1518, 1494, 1476, 1468, 1459, 1446, 1441, 1416, 1400, 1354, 1343, 1324, 1264, 1248, 1197, 1167, 1164, 1153, 1149, 1119, 1075, 1055, 1030, 1028, 1025, 1019, 1018, 991, 977, 964, 957, 934, 910, 896, 894, 882, 860, 855, 847, 826, 811, 663, 642, 621, 619, 582, 531, 478, 437, 426, 403, 386, 370, 354, 310, 247, 175, 156, 135, 96, 65, 62, 45, 42, 41, 26]}, "positions_Å": "O79 7.96 10.75 16.16; H96 8.52 10.49 16.93; Ru103 10.59 10.40 18.57; C104 11.56 12.30 19.15; C105 10.59 12.62 18.17; C106 10.63 11.97 16.91; C107 11.58 10.97 16.64; C108 12.56 10.66 17.63; C109 12.58 11.36 18.86; H110 11.53 12.79 20.12; H111 9.81 13.34 18.38; H112 9.89 12.22 16.16; H113 11.58 10.44 15.70; H114 13.27 9.86 17.45; H115 13.31 11.11 19.61; C116 9.59 7.48 18.27; C117 8.29 8.29 18.32; C118 8.55 9.66 18.92; C119 9.32 9.75 20.13; C120 10.51 8.97 20.12; C121 10.73 8.27 18.89; H122 9.49 6.54 18.85; H123 9.86 7.21 17.25; H124 7.90 8.38 17.31; H125 7.53 7.76 18.91; H126 7.71 10.35 18.87; H127 9.07 10.40 20.96; H128 11.23 9.02 20.93; H129 11.72 7.83 18.75"}, "reactions": [{"sort": "addition of the face's O–H to its chd ligand and its Ru", "equation": "O–H* + Ru(C₆H₆)(chd) → O–Ru(C₆H₆)(chd·H)*", "reacting_bonds": {"where_the_path's_search_began": "at an OH bonded to two Ta, with that group's own hydrogen", "bonds_to_form": ["H96–C118", "Ru103–O79"], "bonds_to_break": ["O79–H96"], "bonds_free_to_break_or_stay": ["Ru103–C118"]}, "outcome": "Two saddles were found on the path.", "doubts": ["Some of these results are doubtful; see the notes after them."], "values": [{"quantity": "barrier, from the bound molecule to the highest saddle", "eV": {"r²SCAN+rVV10": 0.63, "HSE06-D3(BJ)": 0.72, "optB88-vdW": 0.6, "rev-vdW-DF2": 0.63, "ωB97M-V": 0.75}, "agreement": "The slab's 5 methods with dispersion span 0.15 eV, or 24% of r²SCAN+rVV10's value."}, {"quantity": "energy of the highest saddle, from the reactants apart", "eV": {"r²SCAN+rVV10": -0.61, "HSE06-D3(BJ)": -0.77, "optB88-vdW": -0.79, "rev-vdW-DF2": -0.44, "ωB97M-V": -0.62}, "agreement": "The slab's 5 methods with dispersion agree on the sign, and span 0.35 eV, or 57% of r²SCAN+rVV10's value."}, {"quantity": "reaction energy with all the products on the surface, from the reactants apart", "eV": {"r²SCAN+rVV10": -0.83, "HSE06-D3(BJ)": -0.9, "optB88-vdW": -0.99, "rev-vdW-DF2": -0.54, "ωB97M-V": -0.92}, "agreement": "The slab's 5 methods with dispersion agree on the sign, and span 0.45 eV, or 54% of r²SCAN+rVV10's value."}], "states": [{"state": "the path's start", "is": "a minimum", "energy_eV": -1.17, "lengths_Å": {"H96–C118": 2.55, "Ru103–O79": 3.6, "O79–H96": 0.98, "Ru103–C118": 2.2}, "bonded_neighbours_Å": {"O79": "H96 0.98, Ta62 2.09, Ta77 2.14", "H96": "O79 0.98", "Ru103": "10 C at 2.12 to 2.26", "C118": "H126 1.09, C119 1.43, C117 1.52, Ru103 2.20"}, "bader_charges_e": {"O79": -1.3, "H96": 0.6, "Ru103": 0.65, "C118": -0.14, "sum over the atoms from the gas": 0.06}, "gap_eV": {"r²SCAN+rVV10": 1.87, "HSE06-D3(BJ)": 2.61}, "dipole_e_Å": 0.52}, {"state": "saddle 1", "is": "a saddle", "energy_eV": -0.61, "lengths_Å": {"H96–C118": 1.6, "Ru103–O79": 3.22, "O79–H96": 1.37, "Ru103–C118": 2.24}, "angles_deg": {"O79–H96–C118": 132, "Ru103–C118–H96": 58, "H96–O79–Ru103": 17, "C118–Ru103–O79": 56}, "imaginary_wavenumber_per_cm": 1201, "bonded_neighbours_Å": {"O79": "Ta62 2.02, Ta77 2.06", "H96": "Ru103 1.96", "Ru103": "H96 1.96, 10 C at 2.10 to 2.27", "C118": "H126 1.09, C119 1.45, C117 1.53, Ru103 2.24"}, "bader_charges_e": {"O79": -1.23, "H96": 0.31, "Ru103": 0.72, "C118": -0.15, "sum over the atoms from the gas": 0.48}, "gap_eV": {"r²SCAN+rVV10": 2.93, "HSE06-D3(BJ)": 3.75}, "dipole_e_Å": 1.0}, {"state": "intermediate 1", "is": "a minimum", "energy_eV": -1.16, "lengths_Å": {"H96–C118": 1.2, "Ru103–O79": 3.61, "O79–H96": 2.3, "Ru103–C118": 2.35}, "other_bonds_since_the_reactants": "H96–Ru103 formed"}, {"state": "saddle 2", "is": "a saddle", "energy_eV": -0.71, "lengths_Å": {"H96–C118": 1.09, "Ru103–O79": 2.82, "O79–H96": 2.31, "Ru103–C118": 2.87}, "angles_deg": {"O79–H96–C118": 139, "Ru103–C118–H96": 69, "H96–O79–Ru103": 62, "C118–Ru103–O79": 69}, "imaginary_wavenumber_per_cm": 40, "bonded_neighbours_Å": {"O79": "Ta77 2.00, Ta62 2.01", "H96": "C118 1.09", "Ru103": "9 C at 2.09 to 2.29", "C118": "H126 1.09, H96 1.09, C119 1.50, C117 1.52"}, "bader_charges_e": {"O79": -1.25, "H96": 0.0, "Ru103": 0.84, "C118": 0.04, "sum over the atoms from the gas": 0.88}, "gap_eV": {"r²SCAN+rVV10": 2.54, "HSE06-D3(BJ)": 3.58}, "dipole_e_Å": 1.2}, {"state": "the path's end", "is": "a minimum", "energy_eV": -0.83, "lengths_Å": {"H96–C118": 1.09, "Ru103–O79": 2.31, "O79–H96": 2.67, "Ru103–C118": 3.15}, "bonded_neighbours_Å": {"O79": "Ta62 2.06, Ta77 2.07, Ru103 2.31", "H96": "C118 1.09", "Ru103": "9 C at 2.11 to 2.36, O79 2.31", "C118": "H96 1.09, H126 1.09, C119 1.50, C117 1.53"}, "bader_charges_e": {"O79": -1.25, "H96": 0.0, "Ru103": 0.88, "C118": 0.06, "sum over the atoms from the gas": 0.8}, "gap_eV": {"r²SCAN+rVV10": 2.71, "HSE06-D3(BJ)": 3.64}, "dipole_e_Å": 1.03}], "vibrations_at_its_top": {"method": "r²SCAN+rVV10, harmonic, with imaginary wavenumbers written as negative", "moving_atoms": "C12H15ORu", "zero_point_energy_less_the_reactants_eV": -0.1, "wavenumbers_per_cm": [3202, 3192, 3187, 3183, 3177, 3168, 3162, 3147, 3129, 3125, 3103, 3027, 3012, 2964, 1535, 1524, 1491, 1477, 1477, 1467, 1447, 1440, 1400, 1399, 1364, 1340, 1329, 1298, 1236, 1201, 1190, 1179, 1167, 1161, 1138, 1126, 1102, 1071, 1043, 1040, 1023, 1019, 1017, 999, 992, 974, 953, 945, 937, 922, 897, 886, 872, 864, 860, 815, 795, 752, 655, 645, 625, 620, 601, 581, 528, 496, 475, 434, 429, 416, 382, 356, 343, 306, 295, 247, 217, 160, 135, 108, 86, 69, 63, 43, 36, 26, -1203]}, "positions_Å": {"saddle 1": "Ta62 8.15 10.20 14.18; Ta77 6.19 11.72 16.05; O79 7.98 10.73 16.12; H96 9.09 10.44 16.89; Ru103 9.89 9.61 18.47; C104 10.30 7.63 19.33; C105 9.60 7.39 18.12; C106 8.38 8.05 17.90; C107 7.81 8.91 18.89; C108 8.49 9.09 20.11; C109 9.73 8.44 20.34; H110 11.28 7.19 19.48; H111 10.03 6.77 17.34; H112 7.91 7.95 16.93; H113 6.91 9.46 18.69; H114 8.09 9.76 20.86; H115 10.27 8.63 21.25; C116 9.99 12.64 18.11; C117 10.45 12.25 16.71; C118 10.65 10.73 16.69; C119 11.69 10.25 17.58; C120 11.60 10.81 18.89; C121 10.44 11.61 19.12; H122 10.38 13.63 18.38; H123 8.89 12.71 18.14; H124 9.74 12.56 15.95; H125 11.40 12.72 16.46; H126 10.69 10.27 15.70; H127 12.46 9.55 17.29; H128 12.28 10.50 19.67; H129 10.22 11.85 20.16", "the path's end": "Ta62 8.17 10.18 14.25; Ta77 6.17 11.70 16.08; O79 7.93 10.65 16.24; H96 10.52 10.54 15.57; Ru103 8.81 9.72 18.16; C104 9.34 8.09 19.42; C105 8.80 7.45 18.28; C106 7.52 7.82 17.88; C107 6.72 8.73 18.65; C108 7.23 9.32 19.80; C109 8.57 9.04 20.16; H110 10.37 7.89 19.71; H111 9.37 6.74 17.70; H112 7.11 7.41 16.96; H113 5.73 8.97 18.30; H114 6.63 10.02 20.37; H115 9.02 9.54 21.01; C116 9.83 12.63 17.54; C117 11.07 12.30 16.71; C118 11.17 10.81 16.40; C119 10.92 9.97 17.61; C120 10.59 10.62 18.83; C121 9.66 11.68 18.70; H122 9.91 13.65 17.93; H123 8.95 12.62 16.89; H124 11.07 12.89 15.79; H125 11.96 12.59 17.29; H126 12.17 10.56 16.04; H127 11.47 9.04 17.67; H128 10.90 10.23 19.80; H129 9.24 12.09 19.62"}, "notes_on_the_results": {"doubts": ["Its path passes through a reacted state 0.3 eV below its product in r²SCAN+rVV10, in which the new bonds aren't yet those of the equation. The reaction may stop there, and that earlier step has no rate of its own here."]}}, {"sort": "addition of the face's O–H to its C₆H₆ ligand and its Ru", "equation": "O–H* + Ru(C₆H₆)(chd) → O–Ru(chd)(C₆H₆·H)*", "reacting_bonds": {"where_the_path's_search_began": "at an OH bonded to two Ta, with that group's own hydrogen", "bonds_to_form": ["H96–C105", "Ru103–O79"], "bonds_to_break": ["O79–H96"], "bonds_free_to_break_or_stay": ["Ru103–C105"]}, "outcome": "Two saddles were found on the path. The product has a lower form, which a learned potential found and DFT relaxed, and the way to it wasn't calculated. The reaction energy is that form's.", "values": [{"quantity": "barrier, from the bound molecule to the highest saddle", "eV": {"r²SCAN+rVV10": 1.55, "HSE06-D3(BJ)": 1.66, "optB88-vdW": 1.39, "rev-vdW-DF2": 1.45, "ωB97M-V": 1.74}, "agreement": "The slab's 5 methods with dispersion span 0.35 eV, or 23% of r²SCAN+rVV10's value."}, {"quantity": "energy of the highest saddle, from the reactants apart", "eV": {"r²SCAN+rVV10": 0.31, "HSE06-D3(BJ)": 0.17, "optB88-vdW": 0.0, "rev-vdW-DF2": 0.38, "ωB97M-V": 0.37}, "agreement": "The slab's 5 methods with dispersion span 0.38 eV, or 123% of r²SCAN+rVV10's value."}, {"quantity": "reaction energy with all the products on the surface, from the reactants apart", "eV": {"r²SCAN+rVV10": -0.58, "HSE06-D3(BJ)": -0.64, "optB88-vdW": -0.85, "rev-vdW-DF2": -0.42, "ωB97M-V": -0.61}, "agreement": "The slab's 5 methods with dispersion agree on the sign, and span 0.43 eV, or 74% of r²SCAN+rVV10's value."}], "states": [{"state": "saddle 2", "is": "a saddle", "energy_eV": 0.31, "lengths_Å": {"H96–C105": 1.16, "Ru103–O79": 3.37, "O79–H96": 2.17, "Ru103–C105": 2.38}, "angles_deg": {"O79–H96–C105": 150, "Ru103–C105–H96": 68, "H96–O79–Ru103": 40, "C105–Ru103–O79": 66}, "imaginary_wavenumber_per_cm": 206, "bonded_neighbours_Å": {"O79": "Ta62 1.96, Ta77 1.99", "H96": "C105 1.16", "Ru103": "10 C at 2.11 to 2.38", "C105": "H111 1.10, H96 1.16, C106 1.48, C104 1.48, Ru103 2.38"}, "bader_charges_e": {"O79": -1.24, "H96": 0.12, "Ru103": 0.73, "C105": -0.04, "sum over the atoms from the gas": 0.79}, "gap_eV": {"r²SCAN+rVV10": 1.95, "HSE06-D3(BJ)": 3.1}, "dipole_e_Å": 1.2}, {"state": "the settled product", "bonded_neighbours_Å": {"O79": "Ta62 2.03, Ta77 2.05, Ru103 2.24", "H96": "C105 1.09", "Ru103": "9 C at 2.16 to 2.42, O79 2.24", "C105": "H96 1.09, H111 1.10, C104 1.50, C106 1.50"}, "bader_charges_e": {"O79": -1.24, "H96": 0.01, "Ru103": 0.87, "C105": 0.09}, "gap_eV": {"r²SCAN+rVV10": 2.55, "HSE06-D3(BJ)": 3.48}, "dipole_e_Å": 0.75}]}, {"sort": "loss of its chd to the gas", "equation": "Ru(C₆H₆)(chd) → Ru(C₆H₆)* + chd", "reacting_bonds": {"where_the_path's_search_began": "at an O atom bonded to three Ta", "bonds_to_form": ["Ru103–O63"], "bonds_to_break": ["Ru103–C118", "Ru103–C119", "Ru103–C120", "Ru103–C121"]}, "outcome": "Three saddles were found on the path.", "doubts": ["Some of these results are doubtful; see the notes after them."], "values": [{"quantity": "barrier, from the bound molecule to the highest saddle", "eV": {"r²SCAN+rVV10": 2.46, "HSE06-D3(BJ)": 2.46, "optB88-vdW": 2.23, "rev-vdW-DF2": 2.39, "ωB97M-V": 2.45}, "agreement": "The slab's 5 methods with dispersion span 0.23 eV, or 9% of r²SCAN+rVV10's value."}, {"quantity": "energy of the highest saddle, from the reactants apart", "eV": {"r²SCAN+rVV10": 1.22, "HSE06-D3(BJ)": 0.97, "optB88-vdW": 0.84, "rev-vdW-DF2": 1.32, "ωB97M-V": 1.08}, "agreement": "The slab's 5 methods with dispersion agree on the sign, and span 0.48 eV, or 39% of r²SCAN+rVV10's value."}, {"quantity": "reaction energy with all the products on the surface, from the reactants apart", "eV": {"r²SCAN+rVV10": 0.65, "HSE06-D3(BJ)": 0.44, "optB88-vdW": 0.33, "rev-vdW-DF2": 0.81, "ωB97M-V": 0.48}, "agreement": "The slab's 5 methods with dispersion agree on the sign, and span 0.48 eV, or 74% of r²SCAN+rVV10's value."}, {"quantity": "reaction energy with the by-product in the gas, from the reactants apart", "eV": {"r²SCAN+rVV10": 1.25, "HSE06-D3(BJ)": 1.19, "optB88-vdW": 1.07, "rev-vdW-DF2": 1.33, "ωB97M-V": 1.13}, "agreement": "The slab's 5 methods with dispersion agree on the sign, and span 0.26 eV, or 21% of r²SCAN+rVV10's value."}, {"quantity": "desorption energy of the by-product, which includes the surface's relaxation afterwards, with no barrier searched for", "eV": {"r²SCAN+rVV10": 0.6, "HSE06-D3(BJ)": 0.76, "optB88-vdW": 0.74, "rev-vdW-DF2": 0.52, "ωB97M-V": 0.66}, "agreement": "The slab's 5 methods with dispersion agree on the sign, and span 0.24 eV, or 40% of r²SCAN+rVV10's value."}], "notes": ["Where two minima follow each other on the path, the saddle between them wasn't located. They can differ in conformation or in bonding."], "states": [{"state": "saddle 3", "is": "a saddle", "energy_eV": 1.22, "lengths_Å": {"Ru103–O63": 2.91, "Ru103–C118": 5.0, "Ru103–C119": 4.63, "Ru103–C120": 4.44, "Ru103–C121": 4.89}, "angles_deg": {"C118–Ru103–O63": 101, "C119–Ru103–O63": 114, "C120–Ru103–O63": 113, "C121–Ru103–O63": 99}, "imaginary_wavenumber_per_cm": 39, "bonded_neighbours_Å": {"O63": "Ta57 2.04, Ta72 2.09, Ta74 2.12", "Ru103": "O82 2.01, C108 2.10, C109 2.16, C104 2.19, C105 2.20, C107 2.23, C106 2.37", "C118": "H126 1.09, C119 1.34, C117 1.50", "C119": "H127 1.09, C118 1.34, C120 1.46", "C120": "H128 1.08, C121 1.34, C119 1.46", "C121": "H129 1.08, C120 1.34, C116 1.50"}, "bader_charges_e": {"O63": -1.31, "Ru103": 0.56, "C118": -0.06, "C119": -0.06, "C120": -0.03, "C121": -0.02}, "gap_eV": {"r²SCAN+rVV10": 1.46, "HSE06-D3(BJ)": 2.52}, "dipole_e_Å": 0.75, "other_bonds_since_the_reactants": "O82–Ru103 formed"}, {"state": "the path's end", "is": "a minimum", "energy_eV": 0.65, "lengths_Å": {"Ru103–O63": 2.2, "Ru103–C118": 6.0, "Ru103–C119": 5.52, "Ru103–C120": 4.82, "Ru103–C121": 4.98}, "bonded_neighbours_Å": {"O63": "Ta57 2.08, Ta74 2.14, Ta72 2.24, Ru103 2.20", "Ru103": "O82 2.11, O63 2.20, C107 2.15, C104 2.15, C108 2.15, C109 2.16, C106 2.29, C105 2.33", "C118": "H126 1.09, C119 1.34, C117 1.50", "C119": "H127 1.08, C118 1.34, C120 1.46", "C120": "H128 1.09, C121 1.34, C119 1.46", "C121": "H129 1.09, C120 1.34, C116 1.50"}, "bader_charges_e": {"O63": -1.31, "Ru103": 0.59, "C118": -0.04, "C119": -0.02, "C120": -0.03, "C121": -0.07}, "gap_eV": {"r²SCAN+rVV10": 1.73, "HSE06-D3(BJ)": 2.53}, "dipole_e_Å": 0.52, "other_bonds_since_the_reactants": "O82–Ru103 formed"}, {"state": "the surface after the step", "is": "a minimum", "lengths_Å": {"Ru103–O63": 2.18}, "bonded_neighbours_Å": {"O63": "Ta57 2.07, Ta74 2.14, Ta72 2.27, Ru103 2.18", "Ru103": "O82 2.10, O63 2.18, C107 2.15, C104 2.15, C108 2.16, C109 2.17, C106 2.27, C105 2.32"}, "bader_charges_e": {"O63": -1.31, "Ru103": 0.59}, "gap_eV": {"r²SCAN+rVV10": 1.9, "HSE06-D3(BJ)": 2.69}, "band_edges_from_the_vacuum_eV": {"r²SCAN+rVV10": {"highest_filled": -4.62, "lowest_empty": -2.72}, "HSE06-D3(BJ)": {"highest_filled": -5.07, "lowest_empty": -2.37}}, "dipole_e_Å": 0.52, "other_bonds_since_the_reactants": "O82–Ru103 formed"}], "notes_on_the_results": {"doubts": ["Another proposed path, which might be lower, came to nothing in DFT. It reacted in another way first.", "At saddle 3 none of the step's own bonds is clearly forming or breaking: each is either well beyond a bond's length or little changed by the unstable mode, in which H113 moves most. So it's either a very loose saddle or that of another motion on the way, such as a group's turning. Values that rest on it are this path's, and a better path may lie lower."]}}], "rates": {"about": "Rates are by transition-state theory, from each named method's energies on r²SCAN+rVV10's structures, with a value for each temperature. The spread is the range of the methods' logarithms. rev-vdW-DF2 and optB88-vdW are close kin, so their agreement shows little. Gases are ideal, with their translation, rigid rotation, symmetry number and spin. Calculated vibrations are r²SCAN+rVV10's harmonic ones, of the whole molecule and of the surface's light atoms that it engages. A small imaginary one counts as real, and any under 50 cm⁻¹ is raised to that. Estimated vibrations come from a rule of ours, which turns a gas's rigid motions into soft vibrations and is fitted to calculated ones, so their prefactors are only typical ones. On 919 calculated states, most of them outside that fit, it misses the free energy's thermal part by 12% on average (about 13-fold in a rate at 280 °C), and by far more with bulky ligands, so it's shifted to match a like calculated state where there is one. Every site is taken to cover 0.2 nm², to match the calculated one, to ignore its neighbours and to trap each molecule that strikes it while it's empty. Desorption follows from that by detailed balance. “At once” marks a constant over kT/h, about 10¹³ s⁻¹, where this theory fails and no spread is given. A reaction's rate is how fast an unreacted site is converted for good, if that were its only reaction. A product can fall back until its by-product leaves, or until a further step uses it up, which is assumed to take a second. Only the time that a site spends unreacted is counted, so a rate can exceed that step's. The rate includes the wait for a molecule, so it can't exceed the collisions, and methods that all reach that limit may still differ on the barrier. Tunnelling, other conformers and a weakly bound molecule's free gliding are left out, so the spread isn't the whole error. These are single steps on an ideal face, and not rates of growth.", "celsius": [150, 250, 350, 450], "gas_pressure_Pa": 10, "log10_collisions_with_a_site_per_second": [4.2, 4.2, 4.1, 4.1], "the_whole_molecule": {"vibrations": "calculated", "entropy_of_adsorption_J_per_mol_K_at_250_C_and_1_bar": -195, "desorption": {"log10_prefactor_per_second_at_250_C": 18.1, "arrhenius_activation_energy_eV_at_250_C": {"r²SCAN+rVV10": 1.12, "rev-vdW-DF2": 0.94, "optB88-vdW": 1.26, "HSE06-D3(BJ)": 1.36, "ωB97M-V": 1.24}, "log10_rate_constant_per_second": {"r²SCAN+rVV10": [4.8, 7.4, 9.1, 10.3], "rev-vdW-DF2": [6.9, 9.0, 10.5, 11.5], "optB88-vdW": [3.0, 5.9, 7.9, 9.3], "HSE06-D3(BJ)": [1.9, 5.0, 7.1, 8.6], "ωB97M-V": [3.3, 6.1, 8.0, 9.4], "spread": [5.0, 4.0, 3.4, 2.9]}}, "log10_share_of_sites_taken_if_it_did_not_react": {"r²SCAN+rVV10": [-0.7, -3.2, -5.0, -6.2], "rev-vdW-DF2": [-2.7, -4.9, -6.4, -7.4], "optB88-vdW": [0.0, -1.8, -3.8, -5.2], "HSE06-D3(BJ)": [0.0, -0.9, -3.0, -4.5], "ωB97M-V": [0.0, -2.0, -3.9, -5.3], "spread": [2.7, 4.0, 3.4, 2.9]}}, "reactions": [{"equation": "O–H* + Ru(C₆H₆)(chd) → O–Ru(C₆H₆)(chd·H)*", "note": "By r²SCAN+rVV10 at 150 °C its product mostly falls back, so its rate rests on the assumed further step, and would be higher if that is quicker.", "vibrations": "calculated", "over_its_transition_state_from_the_bound_molecule": {"log10_prefactor_per_second_at_250_C": 12.5, "arrhenius_activation_energy_eV_at_250_C": {"r²SCAN+rVV10": 0.49, "rev-vdW-DF2": 0.49, "optB88-vdW": 0.47, "HSE06-D3(BJ)": 0.59, "ωB97M-V": 0.61}, "log10_rate_constant_per_second": {"r²SCAN+rVV10": [6.6, 7.7, 8.5, 9.1], "rev-vdW-DF2": [6.6, 7.8, 8.5, 9.1], "optB88-vdW": [6.9, 8.0, 8.7, 9.2], "HSE06-D3(BJ)": [5.5, 6.8, 7.7, 8.4], "ωB97M-V": [5.2, 6.6, 7.5, 8.2], "spread": [1.7, 1.4, 1.2, 1.0]}}, "log10_reverse_rate_constant_per_second": {"r²SCAN+rVV10": [12.6, 12.7, 12.8, 12.9], "rev-vdW-DF2": ["at once", "at once", "at once", "at once"], "optB88-vdW": [12.8, 12.9, 13.0, 13.0], "HSE06-D3(BJ)": ["at once", "at once", "at once", "at once"], "ωB97M-V": [11.7, 12.0, 12.2, 12.4]}, "log10_rate_of_first_reaching_its_product_per_site_per_second": {"r²SCAN+rVV10": [4.2, 4.0, 3.4, 2.8], "rev-vdW-DF2": [2.9, 2.1, 1.5, 1.1], "optB88-vdW": [4.2, 4.2, 4.1, 3.8], "HSE06-D3(BJ)": [4.1, 4.1, 3.9, 3.5], "ωB97M-V": [4.2, 4.0, 3.5, 2.9], "spread": [1.3, 2.1, 2.6, 2.7]}, "log10_rate_per_site_per_second_if_it_were_the_only_reaction": {"r²SCAN+rVV10": [-6.7, -8.2, -9.3, -10.1], "rev-vdW-DF2": [-10.0, -11.0, -11.6, -12.1], "optB88-vdW": [-6.0, -6.7, -8.0, -9.0], "HSE06-D3(BJ)": [-8.2, -7.6, -8.8, -9.6], "ωB97M-V": [-6.5, -7.4, -8.6, -9.4], "spread": [4.0, 4.3, 3.6, 3.1]}}, {"equation": "O–H* + Ru(C₆H₆)(chd) → O–Ru(chd)(C₆H₆·H)*", "note": "By r²SCAN+rVV10 at 150 °C its product mostly falls back, so its rate rests on the assumed further step, and would be higher if that is quicker.", "vibrations": "calculated and estimated", "over_its_transition_state_from_the_bound_molecule": {"log10_prefactor_per_second_at_250_C": 13.0, "log10_rate_constant_per_second": {"r²SCAN+rVV10": [-4.8, -1.3, 1.0, 2.6], "rev-vdW-DF2": [-3.5, -0.4, 1.8, 3.3], "optB88-vdW": [-2.9, 0.2, 2.2, 3.7], "HSE06-D3(BJ)": [-6.1, -2.4, 0.0, 1.8], "ωB97M-V": [-7.1, -3.2, -0.6, 1.3], "spread": [4.2, 3.4, 2.8, 2.4]}}, "log10_rate_per_site_per_second_if_it_were_the_only_reaction": {"r²SCAN+rVV10": [-9.7, -10.6, -11.3, -11.8], "rev-vdW-DF2": [-11.6, -12.2, -12.7, -13.0], "optB88-vdW": [-7.6, -8.1, -9.2, -9.9], "HSE06-D3(BJ)": [-11.3, -10.2, -10.9, -11.4], "ωB97M-V": [-10.2, -10.3, -11.1, -11.6], "spread": [4.0, 4.1, 3.5, 3.1]}}, {"equation": "Ru(C₆H₆)(chd) → Ru(C₆H₆)* + chd", "vibrations": "calculated and estimated", "over_its_transition_state_from_the_bound_molecule": {"log10_prefactor_per_second_at_250_C": 12.5, "log10_rate_constant_per_second": {"r²SCAN+rVV10": [-15.9, -10.5, -6.8, -4.1], "rev-vdW-DF2": [-15.0, -9.7, -6.2, -3.6], "optB88-vdW": [-13.1, -8.2, -4.9, -2.5], "HSE06-D3(BJ)": [-15.9, -10.5, -6.8, -4.1], "ωB97M-V": [-15.7, -10.3, -6.6, -4.0], "spread": [2.8, 2.3, 1.9, 1.6]}}, "log10_rate_per_site_per_second_if_it_were_the_only_reaction": {"r²SCAN+rVV10": [-16.6, -13.7, -11.7, -10.3], "rev-vdW-DF2": [-17.6, -14.6, -12.5, -11.0], "optB88-vdW": [-13.2, -10.0, -8.7, -7.7], "HSE06-D3(BJ)": [-15.9, -11.4, -9.7, -8.6], "ωB97M-V": [-15.7, -12.3, -10.6, -9.3], "spread": [4.4, 4.6, 3.8, 3.3]}}]}, "run_times": ["placing of the adsorbate's starts, by geometry alone: 6 s on 4 vCPUs (Intel Xeon).", "relaxations with a learned potential, and not DFT, 2 runs (129 atoms): 2 to 47 s each on one shared H100.", "anneals by molecular dynamics, and relaxations with a learned potential, and not DFT, 5 runs (115 to 129 atoms): 16 to 69 s each on one shared H100.", "search for poses with the learned potential PET-MAD-S 1.6.0 and D3 (129 atoms): 1,949 s on 16 vCPUs (Intel Xeon).", "r²SCAN+rVV10 relaxation, with the learned potential PET-MAD choosing the steps, 16 runs (102 to 129 atoms): 52 to 641 s each on 16 vCPUs (AMD EPYC, Intel Xeon).", "r²SCAN+rVV10 single point, with a search for lower electronic states, 36 runs (102 to 129 atoms): 98 to 1,769 s each on 16 vCPUs (AMD EPYC, Intel Xeon).", "r²SCAN+rVV10 relaxation of a molecule in the DFT code, with the learned potential PET-MAD choosing the steps (27 atoms): 35 s on 16 vCPUs (AMD EPYC).", "r²SCAN+rVV10 single point of a molecule in the DFT code, with a search for lower electronic states (27 atoms): 53 s on 16 vCPUs (AMD EPYC).", "search for the step's paths with the learned potential PET-MAD and D3(BJ), 3 runs (129 atoms): 3,870 to 4,376 s each on 32 vCPUs (AMD EPYC).", "first guesses at the step's saddles with the learned potential PET-MAD and D3(BJ), 3 runs (129 atoms): 361 to 488 s each on 16 vCPUs (AMD EPYC, Intel Xeon).", "searches for saddles and their ends with a learned potential, and not DFT, 9 runs (129 atoms): 33 to 586 s each on one shared H100.", "turning groups about their bonds, with no energies, 3 runs: 2 to 3 s each on 4 vCPUs (AMD EPYC).", "checks of the proposed structures with the learned potential PET-MAD and D3(BJ), 3 runs (129 atoms): 213 to 519 s each on 8 vCPUs (AMD EPYC, Intel Xeon).", "r²SCAN+rVV10 search for saddles and their ends in the DFT code, with the learned potential PET-MAD choosing the steps, 3 runs (129 atoms): 3,421 to 7,840 s each on 32 vCPUs (AMD EPYC, Intel Xeon).", "r²SCAN+rVV10 search for saddles and their ends in the DFT code, with the learned potential PET-MAD choosing the steps, 3 runs (129 atoms): 2,788 to 16,220 s each on 16 vCPUs (Intel Xeon).", "r²SCAN+rVV10 relaxation of a molecule in the DFT code, with the learned potential PET-MAD choosing the steps, 2 runs (14 atoms): 28 to 67 s each on 8 vCPUs (AMD EPYC, Intel Xeon).", "r²SCAN+rVV10 single point of a molecule in the DFT code, with a search for lower electronic states, 2 runs (14 atoms): 45 to 94 s each on 8 vCPUs (AMD EPYC, Intel Xeon).", "rev-vdW-DF2 single point of a molecule in the DFT code, with a search for lower electronic states (27 atoms): 60 s on 16 vCPUs (AMD EPYC).", "optB88-vdW single point of a molecule in the DFT code, with a search for lower electronic states (27 atoms): 26 s on 16 vCPUs (AMD EPYC).", "HSE06-D3(BJ) single point of a molecule in the DFT code, with a search for lower electronic states (27 atoms): 14 s on one H200.", "rev-vdW-DF2 single point of a molecule in the DFT code, with a search for lower electronic states, 2 runs (14 atoms): 27 to 28 s each on 8 vCPUs (AMD EPYC, Intel Xeon).", "optB88-vdW single point of a molecule in the DFT code, with a search for lower electronic states, 2 runs (14 atoms): 27 to 71 s each on 8 vCPUs (AMD EPYC, Intel Xeon).", "HSE06-D3(BJ) single point of a molecule in the DFT code, with a search for lower electronic states, 2 runs (14 atoms): 36 to 86 s each on 8 vCPUs (AMD EPYC, Intel Xeon).", "rev-vdW-DF2 single point, with a search for lower electronic states, 3 runs (102 to 129 atoms): 52 to 165 s each on 16 vCPUs (AMD EPYC, Intel Xeon).", "optB88-vdW single point, with a search for lower electronic states, 3 runs (102 to 129 atoms): 84 to 118 s each on 16 vCPUs (AMD EPYC, Intel Xeon).", "HSE06-D3(BJ) single point, with a search for lower electronic states (102 atoms): 20 s on one H200.", "rev-vdW-DF2 single points on 5 structures in the DFT code, with a search for lower electronic states (129 atoms): 1,445 s on 16 vCPUs (Intel Xeon).", "optB88-vdW single points on 5 structures in the DFT code, with a search for lower electronic states (129 atoms): 500 s on 16 vCPUs (AMD EPYC).", "HSE06-D3(BJ) single points on 5 structures in the DFT code, with a search for lower electronic states (129 atoms): 10,243 s on 16 vCPUs (Intel Xeon).", "ωB97M-V single point of a molecule in the DFT code, with a search for lower electronic states (27 atoms): 28 s on one H200.", "ωB97M-V single point, with a search for lower electronic states (102 atoms): 54 s on one H200.", "rev-vdW-DF2 single points on 4 structures in the DFT code, with a search for lower electronic states, 2 runs (129 atoms): 306 to 451 s each on 16 vCPUs (AMD EPYC, Intel Xeon).", "optB88-vdW single points on 4 structures in the DFT code, with a search for lower electronic states, 2 runs (129 atoms): 261 to 573 s each on 16 vCPUs (AMD EPYC, Intel Xeon).", "HSE06-D3(BJ) single points on 4 structures in the DFT code, with a search for lower electronic states, 2 runs (129 atoms): 1,972 to 5,395 s each on 16 vCPUs (AMD EPYC, Intel Xeon).", "a run of the DFT code that needed more memory, 3 runs (115 to 129 atoms): 1,280 to 2,778 s each on 16 vCPUs (AMD EPYC, Intel Xeon).", "ωB97M-V single points on 4 structures in the DFT code, with a search for lower electronic states, 2 runs (129 atoms): 4,650 to 13,149 s each on 32 vCPUs (AMD EPYC, Intel Xeon).", "HSE06-D3(BJ) single point, with a search for lower electronic states, 2 runs (129 atoms): 734 to 1,634 s each on 16 vCPUs (AMD EPYC, Intel Xeon).", "ωB97M-V single point, with a search for lower electronic states, 2 runs (129 atoms): 3,525 to 7,725 s each on 16 vCPUs (Intel Xeon).", "ωB97M-V single point of a molecule in the DFT code, with a search for lower electronic states (14 atoms): 77 s on 8 vCPUs (AMD EPYC).", "rev-vdW-DF2 single points on 6 structures in the DFT code, with a search for lower electronic states (129 atoms): 707 s on 16 vCPUs (Intel Xeon).", "optB88-vdW single points on 6 structures in the DFT code, with a search for lower electronic states (129 atoms): 513 s on 16 vCPUs (AMD EPYC).", "HSE06-D3(BJ) single points on 6 structures in the DFT code, with a search for lower electronic states (129 atoms): 6,828 s on 16 vCPUs (Intel Xeon).", "ωB97M-V single points on 6 structures in the DFT code, with a search for lower electronic states (129 atoms): 14,849 s on 32 vCPUs (Intel Xeon).", "r²SCAN+rVV10 force constants by finite differences in the DFT code, 19 runs (27 to 129 atoms): 307 to 4,159 s each on 16 vCPUs (AMD EPYC, Intel Xeon)."]}